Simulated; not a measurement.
{"material": "amorphous Hf₃₉La₃₅Zr₂₆ oxynitride with 43% N", "family": "amorphous high-κ oxides", "design": {"base": "La", "second": "Zr", "second_percent": 26, "third": "Hf", "third_percent": 39, "fourth": null, "fourth_percent": 0, "nitrogen": 43}, "nominal_atomic_percent": {"Hf": 15.59, "La": 13.99, "N": 25.81, "O": 34.22, "Zr": 10.39}, "method": "One cell of this glass, which learned potentials quenched from the melt and DFT then relaxed. One cell's values scatter about the glass's. Springs kept the hot anions from pairing. So fast a quench leaves more disorder than a real glass has, and the composition may really crystallise or unmix. VASP then calculated the cells in r²SCAN+rVV10 at one k-point, without spin. A cell counts as relaxed if no force is over 0.15 eV/Å. A learned potential proposes how the ions follow a strain or a field, and directions in which it slides are pinned. That can leave one cell's modulus a fifth too high. The moduli are Voigt's averages, an upper bound. Neighbours are counted within 1.32 times the cation's usual distance to its three nearest anions, and their means are over the cations. The mean bond length averages each kind of bond's median. The formation energy is from the elements' crystals and molecules, whose runs had their own cutoff and k-meshes, with no correction. The electrons' responses are plain r²SCAN's. The spectrum is of independent electrons on a finer mesh, with the empty bands raised by HSE06's shift. Tauc's line is fitted where α is 30,000 to 200,000 per cm, and no gap is given where it ends well below the cells' lowest transitions. The index is at 633 nm, from ε∞ in a finite field, with that spectrum's dispersion.", "check_against_measurements": {"summary": "Against measurements on dense films and bulk glasses of oxides and oxynitrides, this method's mean error, and its root-mean-square error in a change, were: density 1% low and 5% (45 cases); Young's modulus 18% low and 21% (29 cases); index 1% high and 3% (34 cases); dielectric constant κ 3% low and 37% (76 cases); Tauc gap 13% low and 23% (31 cases, and 1 with no value). Over amorphous materials of all sorts, they were 1% high and 2% for 50 bond lengths, and 1% high and 13% for 53 coordination numbers. No formation energy or thermal conductivity was compared.", "properties": {"density": {"bar": "met", "least_change_taken_as_resolved": "12%"}, "Young's modulus": {"bar": "missed, with an error in a change of 21% (23% among films), against a bar of 11% and 64% for predicting no change", "least_change_taken_as_resolved": "26%"}, "refractive index": {"bar": "missed, with an error in a change of 4.1% among films, against a bar of 3.5% and 19% for predicting no change", "least_change_taken_as_resolved": "7%"}, "dielectric constant κ": {"bar": "missed, with an error in a change of 37% (45% among films), against a bar of 15% and 90% for predicting no change", "least_change_taken_as_resolved": "57%"}, "Tauc gap": {"bar": "missed, with an error in a change of 23%, against a bar of 9% and 39% for predicting no change", "least_change_taken_as_resolved": "26%"}, "mean bond length": {"bar": "missed, with an error in a change of 2.7% among films, against a bar of 2% and 22% for predicting no change", "least_change_taken_as_resolved": "4%"}, "mean coordination number": {"bar": "missed, with an error in a change of 13% (15% among films), against a bar of 10% and 69% for predicting no change", "least_change_taken_as_resolved": "17%"}}}, "known_limit": "In the comparison with measurements, five of nine films with much La or Zr had a calculated κ of 1.6 to 1.8 times the measured one, though two of LaLuO₃ had a third too little. So a rise in κ that comes from adding either may not be real.", "atoms_in_the_cell": {"Hf": 16, "La": 14, "N": 26, "O": 34, "Zr": 10}, "density_g_per_cm3": 7.361, "youngs_modulus_gpa": 115.809, "mean_coordination": 5.975, "mean_bond_length_angstrom": 2.267, "formation_energy_ev_per_atom": -2.822, "bulk_modulus_gpa": 107.82, "shear_modulus_gpa": 43.834, "failures": [], "structure_from_the_learned_potential": {"cubic_cell_side_angstrom": 11.409, "positions_angstrom": {"Hf": [[8.714, 0.882, 1.148], [5.328, 8.906, 4.61], [8.715, 10.502, 6.888], [3.102, 11.309, 9.255], [8.325, 6.972, 8.313], [0.302, 9.591, 4.78], [3.098, 9.667, 6.626], [3.178, 1.01, 4.42], [1.831, 2.731, 9.748], [11.198, 3.323, 0.704], [2.729, 6.709, 5.647], [0.283, 0.696, 2.697], [4.933, 8.581, 8.952], [2.394, 8.649, 10.696], [8.289, 11.053, 3.766], [1.807, 5.713, 8.683]], "La": [[6.647, 0.536, 9.754], [10.887, 5.521, 6.148], [0.377, 1.452, 6.618], [9.376, 3.222, 3.673], [5.752, 5.545, 2.755], [3.617, 3.499, 6.752], [5.184, 5.27, 9.79], [3.794, 1.319, 0.857], [7.304, 8.442, 0.578], [0.083, 8.737, 8.303], [0.225, 6.895, 2.834], [7.588, 3.134, 6.85], [2.318, 4.016, 3.321], [8.456, 7.289, 4.372]], "N": [[10.899, 0.464, 0.786], [4.582, 10.84, 7.852], [6.221, 7.049, 8.443], [2.86, 4.623, 10.145], [2.21, 8.484, 4.481], [7.032, 3.878, 3.899], [9.896, 4.662, 10.953], [0.379, 9.754, 2.68], [4.363, 8.084, 6.395], [11.176, 2.463, 10.155], [4.053, 7.47, 10.49], [4.078, 5.284, 5.065], [4.111, 10.624, 5.05], [8.137, 3.344, 9.173], [1.418, 0.837, 8.751], [1.058, 3.901, 8.088], [9.228, 2.886, 1.365], [2.689, 9.243, 8.737], [9.785, 0.883, 3.265], [4.945, 1.819, 5.585], [1.083, 7.032, 10.189], [10.225, 6.047, 8.53], [2.119, 2.497, 5.29], [0.742, 5.165, 1.242], [8.64, 10.093, 1.833], [7.025, 9.911, 5.255]], "O": [[3.697, 5.137, 1.738], [1.206, 6.966, 7.068], [4.164, 2.239, 3.003], [6.981, 1.85, 0.163], [10.189, 11.213, 8.043], [10.249, 7.681, 1.079], [4.72, 8.941, 2.693], [1.073, 0.192, 4.619], [9.947, 3.302, 6.685], [8.838, 0.162, 10.554], [3.882, 1.711, 9.892], [7.013, 0.76, 2.573], [6.128, 9.688, 10.122], [8.676, 7.543, 10.275], [1.282, 5.661, 4.607], [9.806, 10.485, 5.26], [7.368, 0.443, 7.58], [7.952, 5.985, 6.493], [3.522, 5.859, 7.621], [6.539, 5.012, 0.283], [2.624, 0.1, 2.538], [10.708, 7.87, 5.024], [2.183, 7.945, 1.329], [7.424, 7.124, 2.331], [1.059, 10.001, 6.632], [3.085, 10.614, 11.19], [6.179, 7.051, 4.69], [9.917, 5.517, 3.924], [8.986, 8.669, 7.539], [7.612, 1.242, 5.1], [0.355, 2.731, 2.7], [0.101, 9.769, 10.5], [5.741, 4.356, 7.478], [1.886, 2.464, 0.421]], "Zr": [[5.73, 0.084, 6.235], [2.719, 9.385, 2.704], [10.869, 0.405, 10.043], [10.571, 9.727, 1.073], [7.98, 3.697, 11.26], [6.13, 2.145, 3.833], [2.437, 5.846, 0.354], [10.474, 6.544, 10.774], [5.628, 6.199, 6.511], [10.167, 3.906, 8.965]]}}, "structure_relaxed_by_dft": {"cubic_cell_side_angstrom": 11.431, "positions_angstrom": {"Hf": [[8.709, 0.894, 1.146], [5.361, 8.932, 4.639], [8.734, 10.49, 6.907], [3.127, 11.33, 9.28], [8.341, 6.958, 8.329], [0.303, 9.618, 4.799], [3.117, 9.685, 6.659], [3.19, 0.995, 4.42], [1.832, 2.735, 9.743], [11.224, 3.312, 0.704], [2.727, 6.732, 5.66], [0.283, 0.713, 2.713], [4.964, 8.601, 8.975], [2.412, 8.661, 10.713], [8.327, 11.106, 3.795], [1.812, 5.732, 8.694]], "La": [[6.656, 0.536, 9.753], [10.916, 5.525, 6.155], [0.355, 1.421, 6.622], [9.352, 3.26, 3.651], [5.724, 5.609, 2.753], [3.611, 3.499, 6.752], [5.168, 5.271, 9.797], [3.778, 1.312, 0.855], [7.379, 8.46, 0.574], [0.07, 8.759, 8.321], [0.201, 6.922, 2.846], [7.606, 3.129, 6.868], [2.312, 4.028, 3.329], [8.459, 7.296, 4.398]], "N": [[10.912, 0.466, 0.801], [4.625, 10.852, 7.873], [6.226, 7.055, 8.452], [2.85, 4.632, 10.163], [2.188, 8.499, 4.488], [7.009, 3.921, 3.855], [9.932, 4.641, 10.962], [0.384, 9.773, 2.695], [4.367, 8.088, 6.404], [11.215, 2.456, 10.161], [4.076, 7.478, 10.485], [4.075, 5.296, 5.062], [4.145, 10.633, 5.071], [8.15, 3.354, 9.189], [1.455, 0.857, 8.743], [1.055, 3.912, 8.094], [9.239, 2.892, 1.344], [2.713, 9.269, 8.754], [9.819, 0.925, 3.299], [4.947, 1.831, 5.596], [1.08, 7.055, 10.204], [10.26, 6.06, 8.557], [2.124, 2.485, 5.283], [0.715, 5.183, 1.231], [8.674, 10.148, 1.871], [7.088, 9.926, 5.287]], "O": [[3.673, 5.165, 1.749], [1.222, 6.989, 7.087], [4.155, 2.246, 3.007], [6.986, 1.869, 0.146], [10.222, 11.189, 8.085], [10.234, 7.72, 1.067], [4.719, 8.885, 2.738], [1.087, 0.178, 4.625], [9.969, 3.304, 6.697], [8.848, 0.157, 10.581], [3.928, 1.7, 9.917], [7.051, 0.797, 2.575], [6.164, 9.701, 10.161], [8.684, 7.494, 10.291], [1.288, 5.683, 4.612], [9.864, 10.573, 5.304], [7.411, 0.451, 7.579], [7.974, 5.968, 6.52], [3.524, 5.852, 7.614], [6.533, 5.029, 0.27], [2.65, 0.075, 2.554], [10.706, 7.908, 5.043], [2.187, 7.949, 1.322], [7.426, 7.162, 2.356], [1.077, 10.014, 6.65], [3.067, 10.63, 11.213], [6.187, 7.072, 4.723], [9.944, 5.529, 3.949], [9.003, 8.66, 7.568], [7.592, 1.27, 5.086], [0.359, 2.745, 2.699], [0.111, 9.797, 10.511], [5.74, 4.342, 7.489], [1.888, 2.462, 0.414]], "Zr": [[5.75, 0.101, 6.239], [2.733, 9.38, 2.708], [10.874, 0.398, 10.066], [10.608, 9.762, 1.08], [7.982, 3.718, 11.278], [6.132, 2.176, 3.823], [2.412, 5.854, 0.359], [10.497, 6.537, 10.805], [5.629, 6.193, 6.528], [10.184, 3.901, 8.986]]}}, "run_times": ["melt and quench on the learned potential PET-MAD-S 1.6 (with VASP's single points, to correct its pressure), 6 runs (100 to 103 atoms): 8,453 to 10,747 s each on 4 vCPUs (AMD EPYC).", "r²SCAN+rVV10 relaxation in VASP, 6 runs (100 to 103 atoms): 526 to 2,606 s each on 16 vCPUs (AMD EPYC, Intel Xeon).", "r²SCAN response to a field in VASP, 4 runs (100 to 103 atoms): 1,921 to 6,575 s each on 16 vCPUs (AMD EPYC, Intel Xeon).", "r²SCAN+rVV10 force constants in VASP, 4 runs (100 to 103 atoms): 1,136 to 1,842 s each on 16 vCPUs (AMD EPYC).", "r²SCAN+rVV10 elastic constants in VASP, 6 runs (100 to 103 atoms): 1,141 to 2,738 s each on 16 vCPUs (AMD EPYC, Intel Xeon).", "HSE06 levels in VASP, 4 runs (100 to 103 atoms): 411 to 868 s each on 16 vCPUs (AMD EPYC, Intel Xeon).", "r²SCAN optical spectrum in VASP, 4 runs (100 to 103 atoms): 975 to 1,408 s each on 16 vCPUs (AMD EPYC, Intel Xeon)."]}